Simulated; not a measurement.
{"formula": "Ni2TiSn", "space_group": "Fm-3m", "property": "relaxed structure and ground state", "method": {"name": "PBE0", "program": "dft", "in_general": "The crystal is relaxed with density functional theory in a plane-wave PAW code, using PBE0, a hybrid functional with a quarter of exact exchange, with spin. DFT starts from a learned potential's guess (PET-MAD or PET-OMat) where that lies near the starting structure, and from the starting structure too where the guess goes far. A few collinear magnetic orders are tried wherever a moment survives, and the relaxation keeps the starting symmetry unless such an order lowers it. All this is at 0 K, for perfectly ordered crystals, without zero-point energy, spin–orbit coupling, a Hubbard U or long-range dispersion forces. Here r²SCAN relaxes each crystal first and searches its magnetic orders. PBE0 then relaxes it again on a coarser k-mesh, and its energy is corrected to the usual mesh by the change that r²SCAN shows between the two. In HSE06, where we tested it, that leaves an error of about 2 meV per atom in an insulator, and up to 20 in a metal. Where both functionals give a crystal no moments and a gap of over 0.15 eV, and r²SCAN shows that the coarser mesh displaces its structure, that is corrected in the same way.", "caveats": ["Elemental Ni's magnetic order and energy are in doubt, since its d orbitals have several states. In our tests in HSE06, a ferromagnet of lower symmetry lay 0.05 eV per atom below the cubic one that was compared."]}, "notes": ["PBE0 began from r²SCAN's result, and ran on a coarser k-mesh. Its energy is corrected to the usual mesh by the change that r²SCAN shows between the two, which in a metal leaves it uncertain by 5 to 20 meV per atom.", "Elemental Ni's magnetic order and energy are in doubt, since its d orbitals have several states. In our tests in HSE06, a ferromagnet of lower symmetry lay 0.05 eV per atom below the cubic one that was compared."], "values": {"volume_Å3_per_atom": 13.86, "density_g_per_cm3": 8.51, "band_gap_eV": 0.0, "magnetic_order": "none"}, "structure": {"cell": {"a": 6.053}, "sites": [["Ni", "8c", 0.25, 0.25, 0.25], ["Ti", "4a", 0, 0, 0], ["Sn", "4b", 0.5, 0.5, 0.5]], "relaxed_in": "PBE0", "starting_structure": "a measured one from the Crystallography Open Database", "before_relaxation": {"space_group": "Fm-3m", "cell": {"a": 6.089}, "sites": [["Ni", "8c", 0.25, 0.25, 0.25], ["Ti", "4a", 0, 0, 0], ["Sn", "4b", 0.5, 0.5, 0.5]]}}, "measured": ["Measured at an unlisted temperature: a = 6.089 Å (Jeitschko, Metallurgical Transactions 1, 3159, 1970; COD 1538588). The relaxed volume is 1.8% smaller."], "notes_on_the_results": {"notes": ["Relaxed Ni₂TiSn: space group Fm-3m, 4 atoms in the primitive cell, 13.86 Å³ per atom, 8.51 g/cm³", "Neighbours: Ni has 4 Sn at 2.62 Å, 4 Ti at 2.62 Å and 6 Ni at 3.03 Å. Ti has 8 Ni at 2.62 Å and 6 Sn at 3.03 Å. Sn has 8 Ni at 2.62 Å and 6 Ti at 3.03 Å.", "Formation energy: −0.512 eV per atom, from fcc Ni (space group Fm-3m, antiferromagnetic in the lowest state that our search found in PBE0, unlike the real metal), ω-Ti (space group P6/mmm; PBE0 puts this form 12 meV per atom lower than hcp Ti) and grey Sn (space group Fd-3m).", "Magnetism: no moments. No lower state with moments came from a search in r²SCAN, or from a start with high spins in PBE0.", "r²SCAN had relaxed the crystal to 13.95 Å³ per atom.", "Band gap (PBE0): none, so it is a metal."]}, "run_times": {"this_calculation": ["r²SCAN single point, 11 runs: from 3 s (4 atoms, 7×7×7 k-mesh) to 10 s (8 atoms, 256 k-points, spin-polarised, light settings) on 4 vCPUs (Intel Xeon), summing to 64 s.", "r²SCAN relaxation, 2 runs (4 atoms): 6 s (9×9×9 k-mesh, 5 steps) and 12 s (16×16×16 k-mesh, 3 steps) on 4 vCPUs (Intel Xeon).", "PBE0 single point, 3 runs (4 atoms, 7×7×7 k-mesh): from 22 s to 2.0 min (spin-polarised) on 16 vCPUs, summing to 4.0 min.", "PBE0 relaxation, 3 runs (4 atoms, 7×7×7 k-mesh, 4 steps): from 71 s to 3.5 min (spin-polarised) on 16 vCPUs (Intel Xeon), summing to 7.2 min.", "Together these used 3.1 vCPU-hours."]}}